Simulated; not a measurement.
{"formula": "MgInAlO4", "space_group": "P4_122", "property": "orbital make-up of the electronic states", "method": {"name": "r²SCAN, with Löwdin's projections of the states", "program": "our DFT code", "known_error": "In our tests on 61 crystals, our DFT code and VASP agreed within 0.05 eV on a centre and 1 point on a share nine times in ten, but another choice of orbitals often changes a share by 10 to 60% of itself, and typically moves a centre by 0.1 eV, or by 0.3 for an early metal's d and 0.7 for a metal's p."}, "notes": ["Our DFT code projects the states on free atoms' orbitals, made orthogonal by Löwdin's method, and our own script averages over energy, so counts and shares are approximate.", "A shell's centre is the mean energy of the middle 80% of its filled states, over all its element's atoms, and its marks are the means around their 10% and 90% points. Its count includes its share of the bonds, so a formally empty shell has one too.", "What a shell has below the lowest energy that is counted, as in the 2s bands of N, O and F, is left out, so its count can be short.", "Energies are from the valence-band top, and states are counted down to −12 eV, or −17 for In 5s. A shell may have gaps between its marks, so its centre is a mean and needn't be a level. Weight in a distant band can pull a mark far out, and the centre too.", "The shares of the highest filled and the lowest empty state are means over any states that are degenerate with them. Those within 0.3 eV can differ, since a flatter band nearby can outweigh that state.", "These states are calculated without spin–orbit coupling, which would split In 5p.", "The remaining notes are on the crystal's structure and ground state.", "The gap in r²SCAN is typically 20 to 30% too narrow, by our tests."], "caution": "Some of these results are doubtful; see the notes after them.", "structure": {"cell": {"a": 5.989, "c": 8.459}, "sites": [["Mg", "4a", 0, 0.2339, 0], ["In", "4b", 0.5, 0.2348, 0], ["Al", "4c", 0.249, 0.249, 0.375], ["O", "8d", 0.0095, 0.2423, 0.2461], ["O", "8d", 0.244, 0.4964, 0.0063]], "relaxed_in": "r²SCAN", "starting_structure": "a calculated one from the Open Quantum Materials Database"}, "values": {"filled_shells": {"In 5s": {"electrons_per_atom": 0.5, "centre_eV": -4.89, "lower_mark_eV": -5.7, "upper_mark_eV": -2.9}, "In 5p": {"electrons_per_atom": 0.7, "centre_eV": -3.26, "lower_mark_eV": -5.2, "upper_mark_eV": -1.4}, "Al 3p": {"electrons_per_atom": 0.7, "centre_eV": -3.12, "lower_mark_eV": -4.7, "upper_mark_eV": -1.6}, "O 2p": {"electrons_per_atom": 5.2, "centre_eV": -2.06, "lower_mark_eV": -4.5, "upper_mark_eV": -0.4}}, "shares_within_0.3_eV_of_the_valence_band_top_percent": {"O 2p": 96, "the rest": 4}, "shares_within_0.3_eV_of_the_conduction_band_bottom_percent": {"In 5s": 28, "O 2p": 12, "In 5p": 1, "Al 3p": 1, "the rest": 58}, "shares_of_the_highest_filled_state_percent": {"O 2p": 96, "the rest": 4}, "shares_of_the_lowest_empty_state_percent": {"In 5s": 28, "O 2p": 8, "the rest": 63}}, "ground_state": {"method": "r²SCAN", "program": "our DFT code", "energy_above_hull_meV_per_atom": 77, "magnetic_order": "none"}, "notes_on_the_results": {"notes": ["The rest of the states lies in shells that aren't named, such as most elements' outer s, or in no orbital, as between the atoms. At the conduction-band bottom it is so large that the named shells are a poor description. Most metals' empty p shells aren't projected on, so their neighbours' counts and shares take in part of that weight."]}, "run_times": {"this_property": ["Our DFT code, r²SCAN single point with density of states (28 atoms, 75 k-points, 700-point k-mesh for the density of states): 56 s on 16 vCPUs (Intel Xeon)."]}}